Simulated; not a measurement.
{"material": "amorphous Ge₂₆Se₄₃Te₃₁", "family": "infrared chalcogenide glasses", "design": {"base": "Se", "second": "Ge", "second_percent": 26, "third": "Te", "third_percent": 31, "fourth": null, "fourth_percent": 0}, "nominal_atomic_percent": {"Ge": 26.0, "Se": 43.0, "Te": 31.0}, "method": "One cell of this glass, which learned potentials quenched from the melt and DFT then relaxed. One cell's values scatter about the glass's. The melts were cooled under a load, which was chosen to bring six trial glasses near their measured densities. So fast a quench leaves more disorder than a real glass has, and the composition may really crystallise or unmix. VASP then calculated the cells in r²SCAN+rVV10 at one k-point, without spin. A cell counts as relaxed if no force is over 0.15 eV/Å. A learned potential proposes how the ions follow a strain or a field, and directions in which it slides are pinned. That can leave one cell's modulus a fifth too high. The moduli are Voigt's averages, an upper bound. Neighbours are counted within 0.4 Å of the sum of their covalent radii but not across four-membered rings, and their means are over the atoms. The mean bond length averages each kind of bond's median. The formation energy is from the elements' crystals and molecules, whose runs had their own cutoff and k-meshes, with no correction. The electrons' responses are plain r²SCAN's. The spectrum is of independent electrons on a finer mesh, with the empty bands raised by HSE06's shift. Tauc's line is fitted where α is 100,000 to 400,000 per cm. The index is at 1550 nm, from that spectrum alone. The index leaves out the defects' absorption, below the Tauc gap or under 0.25 eV in r²SCAN. A nearly gapless cell's index can be a fifth from the others'.", "check_against_measurements": {"summary": "Against measurements on chalcogenide films and glasses, this method's mean error, and its root-mean-square error in a change, were: density 3% low and 4% (32 cases, and 1 with no value); Young's modulus 14% low and 20% (32 cases); index 7% high and 11% (18 cases); dielectric constant κ 4% high and 24% (8 cases, and 2 with no value); Tauc gap 22% low and 29% (27 cases). Over amorphous materials of all sorts, they were 1% high and 2% for 50 bond lengths, and 1% high and 13% for 53 coordination numbers. Between like materials the Tauc gap did no better than predicting no change. There were too few cases to judge dielectric constant κ. No formation energy or thermal conductivity was compared.", "properties": {"density": {"bar": "met", "least_change_taken_as_resolved": "10%"}, "Young's modulus": {"bar": "missed, with an error in a change of 20%, against a bar of 13% and 44% for predicting no change", "least_change_taken_as_resolved": "22%"}, "refractive index": {"bar": "missed, with an error in a change of 11%, against a bar of 3.5% and 22% for predicting no change", "least_change_taken_as_resolved": "13%"}, "mean bond length": {"bar": "missed, with an error in a change of 2.7% among films, against a bar of 2% and 22% for predicting no change", "least_change_taken_as_resolved": "4%"}, "mean coordination number": {"bar": "missed, with an error in a change of 13% (15% among films), against a bar of 10% and 69% for predicting no change", "least_change_taken_as_resolved": "17%"}}, "failed": {"Tauc gap, between like materials": "an error in a change of 29%, against a bar of 9% and 24% for predicting no change"}}, "atoms_in_the_cell": {"Ge": 26, "Se": 43, "Te": 31}, "density_g_per_cm3": 4.662, "youngs_modulus_gpa": 15.155, "mean_coordination": 2.54, "mean_bond_length_angstrom": 2.499, "formation_energy_ev_per_atom": -0.084, "bulk_modulus_gpa": 13.244, "shear_modulus_gpa": 5.788, "failures": [], "structure_from_the_learned_potential": {"cubic_cell_side_angstrom": 14.823, "positions_angstrom": {"Ge": [[12.372, 1.17, 13.954], [6.787, 9.673, 9.99], [10.536, 5.044, 5.025], [9.151, 2.874, 14.554], [3.263, 5.179, 10.171], [13.314, 4.653, 14.203], [5.999, 0.835, 7.007], [3.227, 8.615, 5.284], [4.614, 2.889, 8.735], [1.422, 12.689, 11.71], [9.707, 4.791, 8.53], [1.061, 9.342, 12.295], [7.751, 6.878, 0.135], [3.559, 14.627, 12.922], [9.602, 8.601, 9.289], [11.745, 11.459, 8.369], [0.904, 5.754, 12.701], [12.588, 6.189, 2.634], [4.895, 2.317, 0.268], [11.31, 7.974, 14.5], [12.375, 2.677, 6.998], [0.165, 11.475, 6.042], [14.276, 14.362, 3.802], [5.05, 9.08, 13.026], [11.594, 11.851, 4.722], [9.48, 0.992, 8.413]], "Se": [[9.067, 8.713, 14.296], [12.086, 14.172, 4.653], [2.762, 8.87, 13.843], [14.721, 2.35, 6.525], [14.219, 4.024, 12.057], [2.16, 10.265, 6.728], [10.169, 11.775, 6.619], [5.745, 0.92, 9.394], [10.54, 1.953, 12.696], [2.352, 3.12, 9.43], [13.977, 12.226, 8.071], [8.879, 10.025, 11.026], [5.89, 14.483, 13.042], [0.265, 6.052, 0.135], [12.138, 9.649, 13.007], [1.719, 10.69, 10.486], [4.869, 2.847, 6.393], [10.176, 5.119, 2.596], [0.09, 7.433, 11.223], [9.598, 6.423, 10.259], [1.124, 13.478, 5.23], [10.259, 11.103, 2.919], [5.561, 4.846, 9.688], [13.497, 10.397, 4.555], [12.159, 8.428, 1.816], [11.85, 9.087, 8.712], [5.48, 7.934, 10.996], [2.778, 1.68, 14.209], [3.219, 5.408, 12.523], [2.609, 14.476, 10.716], [12.06, 4.648, 8.275], [4.574, 13.839, 6.42], [7.648, 8.836, 7.899], [8.689, 2.936, 9.608], [11.245, 2.788, 4.917], [2.538, 12.646, 13.802], [11.24, 5.71, 13.757], [12.996, 2.8, 0.807], [5.936, 11.201, 12.883], [5.512, 7.706, 0.134], [13.944, 13.16, 11.948], [8.799, 13.896, 9.69], [11.842, 0.797, 8.307]], "Te": [[3.061, 13.947, 1.968], [8.053, 6.673, 2.802], [7.963, 12.274, 3.425], [6.881, 3.599, 2.864], [14.658, 13.663, 1.312], [14.338, 0.878, 12.209], [1.196, 5.421, 5.051], [2.307, 7.286, 8.846], [11.981, 13.864, 0.625], [6.175, 11.947, 7.04], [6.687, 2.31, 13.145], [14.322, 10.173, 14.175], [8.969, 0.516, 1.32], [1.737, 7.575, 3.411], [4.35, 10.119, 1.956], [14.71, 2.117, 3.989], [12.157, 7.058, 5.196], [4.35, 12.265, 3.765], [5.451, 11.848, 9.757], [7.016, 11.695, 0.847], [4.669, 4.578, 1.527], [7.646, 5.123, 13.06], [8.353, 5.383, 6.362], [11.075, 13.02, 10.426], [5.577, 9.061, 4.171], [5.975, 0.885, 2.364], [4.338, 6.998, 6.968], [14.715, 6.674, 7.019], [8.819, 13.384, 14.257], [8.381, 0.823, 6.035], [3.34, 1.344, 3.539]]}}, "structure_relaxed_by_dft": {"cubic_cell_side_angstrom": 14.875, "positions_angstrom": {"Ge": [[12.385, 0.957, 14.077], [6.842, 9.747, 10.015], [10.343, 5.051, 5.125], [9.065, 3.028, 14.818], [3.298, 5.213, 10.033], [13.489, 4.418, 14.252], [6.086, 0.755, 6.98], [3.087, 8.675, 5.17], [4.745, 2.891, 8.687], [1.486, 12.652, 11.857], [9.681, 4.738, 8.667], [1.308, 9.206, 12.44], [7.898, 7.143, 0.143], [3.507, 14.75, 13.101], [9.603, 8.555, 9.413], [11.768, 11.376, 8.372], [0.974, 5.572, 12.638], [12.705, 5.968, 2.911], [4.624, 2.615, 0.26], [11.762, 7.8, 14.7], [12.351, 2.694, 6.96], [0.199, 11.433, 6.106], [14.25, 14.286, 3.829], [5.141, 9.262, 12.99], [11.715, 11.722, 4.728], [9.509, 0.945, 8.47]], "Se": [[9.601, 8.756, 14.66], [12.042, 14.066, 4.643], [3.024, 8.593, 13.927], [14.696, 2.318, 6.604], [14.251, 3.898, 12.028], [2.15, 10.207, 6.8], [10.217, 11.584, 6.584], [5.799, 0.88, 9.371], [10.546, 1.979, 12.989], [2.469, 3.106, 9.3], [14.022, 12.113, 8.141], [8.9, 9.937, 11.196], [5.854, 14.734, 13.373], [0.437, 5.84, 0.054], [12.484, 9.539, 13.216], [1.943, 10.636, 10.677], [5.022, 2.812, 6.351], [9.971, 5.282, 2.729], [0.213, 7.389, 11.288], [9.557, 6.368, 10.38], [1.077, 13.462, 5.281], [10.61, 10.694, 2.912], [5.625, 4.919, 9.574], [13.658, 10.334, 4.581], [12.903, 8.158, 1.855], [11.873, 9.017, 8.88], [5.588, 7.988, 11.064], [2.57, 1.778, 14.271], [3.283, 5.249, 12.401], [2.671, 14.438, 10.854], [12.02, 4.666, 8.254], [4.632, 13.83, 6.417], [7.72, 8.862, 7.948], [8.778, 2.842, 9.762], [11.349, 2.933, 4.806], [2.45, 12.785, 14.034], [11.408, 5.544, 14.022], [13.275, 2.564, 0.811], [5.634, 11.485, 12.634], [6.084, 8.652, 0.268], [14.008, 13.009, 11.901], [8.835, 13.893, 9.747], [11.856, 0.754, 8.216]], "Te": [[2.928, 14.21, 2.061], [7.906, 6.899, 2.825], [8.331, 11.909, 3.208], [6.657, 3.981, 2.72], [14.65, 13.59, 1.35], [14.2, 0.68, 12.153], [0.713, 5.837, 4.323], [2.217, 7.247, 8.787], [11.974, 13.592, 0.513], [6.256, 11.932, 6.959], [6.559, 2.508, 13.319], [14.675, 10.171, 14.284], [9.068, 0.868, 1.814], [1.55, 8.233, 3.093], [3.818, 10.402, 1.957], [14.707, 2.013, 4.088], [11.897, 7.196, 5.246], [4.362, 12.501, 3.754], [5.541, 11.931, 9.802], [7.566, 11.888, 0.639], [4.366, 4.925, 1.426], [7.485, 5.379, 13.223], [8.218, 5.242, 6.546], [11.121, 13.012, 10.376], [5.347, 9.259, 3.971], [5.71, 1.262, 2.318], [4.087, 6.835, 6.703], [14.33, 6.695, 6.59], [8.875, 14.174, 14.474], [8.497, 0.71, 6.072], [3.117, 1.603, 3.557]]}}, "run_times": ["melt and quench on a learned NEP in LAMMPS, and an anneal on PET-MAD-S 1.6, 6 runs (100 atoms): 950 to 1,455 s each on 4 vCPUs (AMD EPYC, Intel Xeon).", "r²SCAN+rVV10 relaxation in VASP, 6 runs (100 atoms): 677 to 1,605 s each on 16 vCPUs (AMD EPYC, Intel Xeon).", "r²SCAN response to a field in VASP, 4 runs (100 atoms): 2,450 to 3,162 s each on 16 vCPUs (AMD EPYC).", "r²SCAN+rVV10 force constants in VASP, 4 runs (100 atoms): 536 to 1,141 s each on 16 vCPUs (AMD EPYC, Intel Xeon).", "r²SCAN+rVV10 elastic constants in VASP, 6 runs (100 atoms): 788 to 1,621 s each on 16 vCPUs (AMD EPYC, Intel Xeon).", "HSE06 levels in VASP, 4 runs (100 atoms): 197 to 232 s each on 16 vCPUs (AMD EPYC, Intel Xeon).", "r²SCAN optical spectrum in VASP, 4 runs (100 atoms): 577 to 1,523 s each on 16 vCPUs (AMD EPYC)."]}